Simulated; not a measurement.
{"formula": "Y6Ga2Al", "space_group": "Immm", "property": "plasma frequency and Fermi velocity", "method": {"name": "r²SCAN", "program": "The DFT code and BoltzTraP2 26.3.1", "known_error": "In our tests on 28 metals, its plasma frequencies missed the measured ones by 13% in the median and were mostly too high, most of all in the magnets Fe and FeSn, at 1.7 and 2.6 times the measured."}, "notes": ["BoltzTraP2 interpolated the bands from 512 irreducible k-points. The sums over the Fermi surface are at 300 K, without spin–orbit coupling. The plasma frequency is Drude's, unscreened. All electrons are taken to have one mean free path λ, which isn't calculated. Correlations that make electrons heavier are left out."], "values": {"plasma_frequency_eV": 1.21, "rms_fermi_velocity_1e5_m_per_s": 2.0, "resistivity_times_mean_free_path_1e-16_ohm_m2": 73.0, "lowest_plasma_frequency_eV": 0.94, "highest_plasma_frequency_eV": 1.53, "resistivity_times_mean_free_path_along_best_axis_1e-16_ohm_m2": 47.5, "resistivity_times_mean_free_path_along_worst_axis_1e-16_ohm_m2": 113}, "structure": {"cell": {"a": 9.641, "b": 9.655, "c": 10.526}, "sites": [["Y", "8l", 0, 0.2001, 0.1786], ["Y", "8m", 0.3041, 0, 0.2405], ["Y", "8n", 0.321, 0.274, 0], ["Ga", "4e", 0.1527, 0, 0], ["Ga", "4i", 0, 0, 0.3804], ["Al", "2b", 0, 0.5, 0.5], ["Al", "2d", 0.5, 0, 0.5]], "relaxed_in": "r²SCAN", "starting_structure": "a calculated one from the Alexandria database"}, "ground_state": {"method": "r²SCAN", "program": "dft", "energy_above_hull_meV_per_atom": 0, "magnetic_order": "none"}, "notes_on_the_results": {"notes": ["The plasma frequency is 1.53 eV along b, 1.06 along a and 0.94 along c, with a root mean square of 1.21. On their own k-mesh, these sums have 0.38 states per eV and atom at the Fermi level.", "The resistivity times λ is 47.5 × 10⁻¹⁶ Ω m² along b, 89.3 along a and 113 along c, with a harmonic mean of 73.0."]}, "run_times": {"this_property": ["r²SCAN single point with band energies, 7 runs (18 atoms, 96 k-points): from 11 s (bands at 38 k-points) to 84 s (bands at 320 k-points) on 16 vCPUs, summing to 4.2 min.", "BoltzTraP2, band interpolation and Boltzmann transport, 4 runs (18 atoms, 11 bands): from 3 s (38 irreducible k-points) to 6 s (512 irreducible k-points) on 4 vCPUs (Intel Xeon), summing to 16 s.", "Together these used 69 vCPU-minutes."]}}